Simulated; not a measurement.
{"formula": "Ca2Ir2In3Al", "space_group": "Cm", "property": "relaxed structure and formation energy", "method": {"name": "r²SCAN", "program": "dft", "known_error": "On alloys and other crystals with few anions or none in our tests, it missed measured formation enthalpies by 0.05 eV per atom and volumes by 1.5% on average. Its competing phases and elements may have used any of our builds. Put on one zero, their energies agreed within 0.13 meV per atom in nine of ten, but about one magnetic run in fifty ended in another state."}, "notes": ["A learned potential took the relaxation's first steps, and DFT finished it. No distortion of lower symmetry was looked for, except any that an order of spins or orbitals brings, so the crystal may be unstable against one.", "The values with spin–orbit coupling rest on a further run, with no atom moved. All the others leave it out.", "The hull is built from a list of measured and predicted phases of these elements, in the same method. Most of those were relaxed by a learned potential and then loosely by DFT, which in a few left the potential's cell as it was.", "In our tests the cohesive energies of 22 transition metals missed by 0.4 eV per atom on average, and a compound carries its elements' errors in proportion.", "The states at the Fermi level are averaged over about 0.1 eV.", "A label such as Ca1 counts that element's sites, in the structure's order.", "The formation energy is relative to fcc Ca, fcc Ir, tetragonal In and fcc Al.", "Our list of phases has no other structure of this formula, so none was compared."], "structure": {"cell": {"a": 10.558, "b": 4.201, "c": 7.814, "beta": 90.38}, "sites": [["Ca", "2a", 0, 0, 0], ["Ca", "2a", 0.1275, 0, 0.5202], ["Ir", "2a", 0.2745, 0, 0.9866], ["Ir", "2a", 0.8372, 0, 0.5115], ["In", "2a", 0.4091, 0, 0.3017], ["In", "2a", 0.4213, 0, 0.7027], ["In", "2a", 0.7042, 0, 0.2014], ["Al", "2a", 0.7317, 0, 0.8108]], "relaxed_in": "r²SCAN", "before_relaxation": {"source": "a calculated one from the Open Quantum Materials Database", "space_group": "Cm", "cell": {"a": 10.578, "b": 4.218, "c": 7.876, "beta": 90.49}, "sites": [["Ca", "2a", 0, 0, 0], ["Ca", "2a", 0.1315, 0, 0.5203], ["Ir", "2a", 0.2762, 0, 0.9842], ["Ir", "2a", 0.8395, 0, 0.5121], ["In", "2a", 0.4138, 0, 0.3013], ["In", "2a", 0.4275, 0, 0.7037], ["In", "2a", 0.7043, 0, 0.201], ["Al", "2a", 0.7311, 0, 0.8092]]}}, "values": {"formation_energy_eV_per_atom": -0.597, "energy_above_hull_meV_per_atom": 99, "cohesive_energy_eV_per_atom": 4.25, "band_gap_eV": 0.0, "states_at_fermi_level_per_eV_per_atom": 0.49, "unenhanced_sommerfeld_coefficient_mJ_per_K2_per_mol_of_atoms": 1.15, "density_g_per_cm3": 8.01, "volume_Å3_per_atom": 21.66, "magnetic_order": "none", "formation_energy_with_spin_orbit_eV_per_atom": -0.587, "band_gap_with_spin_orbit_eV": 0.0, "states_at_fermi_level_with_spin_orbit_per_eV_per_atom": 0.49, "dimensions_of_bonding": 3, "is_polar": true, "nearest_neighbours_Å": {"Ir–Al": 2.55, "Ir–In": 2.71, "Ca–Ir": 2.9}, "neighbours": {"Ca1": "3 Ir (1 at 2.90 and 2 at 3.18 Å), 3 Al (1 at 3.19 and 2 at 3.55 Å) and 7 In at 3.24 to 3.51 Å", "Ca2": "3 Ir (2 at 3.05 and 1 at 3.07 Å), 2 Al at 3.28 Å and 8 In at 3.35 to 3.55 Å", "Ir1": "2 Al at 2.55 Å, 4 In (1 at 2.71, 2 at 2.79 and 1 at 2.84 Å) and 3 Ca (1 at 2.90 and 2 at 3.18 Å)", "Ir2": "1 Al at 2.60 Å, 5 In (2 at 2.72, 2 at 2.77 and 1 at 2.79 Å) and 3 Ca (2 at 3.05 and 1 at 3.07 Å)", "In1": "3 Ir (2 at 2.77 and 1 at 2.84 Å), 4 In (2 at 3.11, 1 at 3.14 and 1 at 3.22 Å) and 5 Ca (2 at 3.30, 1 at 3.44 and 2 at 3.55 Å)", "In2": "3 Ir (1 at 2.71 and 2 at 2.72 Å), 3 Al (2 at 3.03 and 1 at 3.38 Å), 1 In at 3.14 Å and 5 Ca (2 at 3.24, 2 at 3.35 and 1 at 3.40 Å)", "In3": "3 Ir at 2.79 Å, 1 Al at 3.07 Å, 3 In (2 at 3.11 and 1 at 3.22 Å) and 5 Ca (2 at 3.36, 2 at 3.39 and 1 at 3.51 Å)", "Al": "3 Ir (2 at 2.55 and 1 at 2.60 Å), 4 In (2 at 3.03, 1 at 3.07 and 1 at 3.38 Å) and 5 Ca (1 at 3.19, 2 at 3.28 and 2 at 3.55 Å)"}, "shortest_distances_of_other_pairs_Å": {"Ca–Ca": 3.99}, "lowest_mixture_of_other_formulas": [{"formula": "CaIn2", "space_group": "P6_3/mmc", "share_of_atoms": 0.562, "formation_energy_eV_per_atom": -0.594, "structure_is_from": "the Materials Project"}, {"formula": "IrAl", "space_group": "Pm-3m", "share_of_atoms": 0.25, "formation_energy_eV_per_atom": -1.037, "structure_is_from": "the Materials Project"}, {"formula": "CaIr2", "space_group": "P6_3/mmc", "share_of_atoms": 0.188, "formation_energy_eV_per_atom": -0.545, "structure_is_by_analogy": true}], "energy_above_that_mixture_meV_per_atom": 99}, "notes_on_the_results": {"notes": ["No lower state came from starting with parallel or opposed spins."]}, "run_times": {"relaxation_and_ground_state": ["The learned potential PET-MAD, first guess at the structure, which DFT may not use (8 atoms): 13 s on 4 vCPUs (AMD EPYC).", "r²SCAN single point, 4 runs (8 atoms): from 16 s (60 k-points, spin-polarised) to 17 s (240 k-points, light settings) on 4 vCPUs (AMD EPYC), summing to 65 s.", "r²SCAN single point, 8 runs: from 11 s (8 atoms, 225 k-points, spin-polarised, light settings) to 26 s (16 atoms, 120 k-points, spin-polarised, light settings) on 16 vCPUs (AMD EPYC), summing to 2.3 min.", "r²SCAN relaxation (8 atoms, 240 k-points, 7 steps): 20 s on 16 vCPUs (AMD EPYC).", "r²SCAN single point with band energies (8 atoms, 288 k-points, bands at 377 k-points): 21 s on 16 vCPUs (AMD EPYC).", "r²SCAN single point with density of states (8 atoms, 108 k-points, 864-point k-mesh for the density of states): 12 s on 16 vCPUs (AMD EPYC).", "r²SCAN+SOC single point with density of states (8 atoms, 108 k-points, 864-point k-mesh for the density of states): 42 s on 16 vCPUs (AMD EPYC).", "Together these used 67 vCPU-minutes."]}}